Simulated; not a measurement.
{"formula": "FePd", "space_group": "P4/mmm", "property": "Bader charges", "method": {"name": "r²SCAN, with Bader's analysis of the density", "program": "our DFT code", "known_error": "In our tests on over 100 crystals, our DFT code's and VASP's mean charges of an element differed by 0.01 e in the median, and by about 0.3 e at most, in perchlorates, where our DFT code's match a calculation with all the electrons."}, "notes": ["A Bader charge is not an oxidation state: in a salt it's usually smaller, and in an alloy it also counts how the atoms share the space.", "Our own script averages the atoms' charges, and gives any maximum of the density on a bond between two like atoms of a non-metal or metalloid to those atoms.", "Electrons between the atoms, as in an electride, count as an atom's unless the density has a maximum there.", "The remaining notes are on the crystal's structure and ground state.", "r²SCAN puts the magnetic metals Cr, Fe and Co too low in energy beside many of their compounds, so one that has been made can seem unstable, most of all where that element is among its competing phases.", "r²SCAN can give a metal moments that are too large, or that the real one lacks, and can choose the wrong order."], "values": {"mean_charges_e": {"Fe": 0.57, "Pd": -0.57}, "mean_basin_volumes_Å3": {"Fe": 11.1, "Pd": 16.3}}, "structure": {"cell": {"a": 2.706, "c": 3.738}, "sites": [["Fe", "1a", 0, 0, 0], ["Pd", "1d", 0.5, 0.5, 0.5]], "relaxed_in": "r²SCAN", "starting_structure": "a calculated one from the Materials Project"}, "ground_state": {"method": "r²SCAN", "program": "our DFT code", "energy_above_hull_meV_per_atom": 3, "magnetic_order": "ferromagnetic"}, "run_times": {"this_property": ["Our DFT code, r²SCAN single point with Bader charges (2 atoms, 7,514 k-points, spin-polarised): 17 s on 4 vCPUs (AMD EPYC)."]}}